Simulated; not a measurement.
{"formula": "Co3PtAl4", "space_group": "P4/mmm", "property": "magnetocrystalline anisotropy and orbital moments", "method": {"name": "r²SCAN with spin–orbit coupling, in the projected form, by second variation, summed by tetrahedra", "program": "dft", "known_error": "On 20 ferromagnetic metals in our tests, given their measured structures and orders, it had the measured easy direction for 16 and the anisotropy constant within a factor of two for 10, but another order can reverse its sign. r²SCAN has no unique form for spins that can tilt. On 60 random magnets with small cells, in the DFT code but with smearing, older PAW data and coarser k-meshes, the spin–orbit part in its multicollinear form, which we trust less, differed from the projected form's by a median of 21%, and had the other sign for 6. In the projected form, second variation came within 10% of self-consistent runs for 56 of the 58 of those that had both."}, "notes": ["In the calculated order, spins are parallel out to 2.85 Å, and opposed in half of the Co1–Co1 pairs at 2.89 Å and in half of the Co2–Co2 pairs at 2.89 Å. An element's sites are numbered as they come in the structure. The real crystal's pattern can be another.", "With so heavy an element, second variation can be a third off a self-consistent result.", "The anisotropy is for 0 K, and includes the dipolar energy. We haven't tested the orbital moments against measurements.", "The remaining notes are on the crystal's structure and ground state.", "r²SCAN puts the magnetic metals Cr, Fe and Co too low in energy beside many of their compounds, so one that has been made can seem unstable, most of all where that element is among its competing phases.", "r²SCAN can give a metal moments that are too large, or that the real one lacks, and can choose the wrong order."], "caution": "The crystal's structure or ground state is in some doubt; see the notes after the results.", "values": {"anisotropy_constant_MJ_per_m3": 0.11, "anisotropy_energy_meV_per_magnetic_atom": 0.021, "easy_axis": "b", "hard_axis": "c", "direction_is_clear_of_the_k_point_error": true, "orbital_moments_μB": {"spins along b": {"Pt": 0.012, "Co1": 0.027, "Co2": 0.031}, "spins along a": {"Pt": 0.024, "Co1": 0.029, "Co2": 0.03}}}, "structure": {"cell": {"a": 2.889, "c": 11.72}, "sites": [["Pt", "1a", 0, 0, 0], ["Co", "1b", 0, 0, 0.5], ["Co", "2g", 0, 0, 0.2572], ["Al", "2h", 0.5, 0.5, 0.1429], ["Al", "2h", 0.5, 0.5, 0.3806]], "relaxed_in": "r²SCAN", "starting_structure": "a guess, made by putting other elements into a known structure and scaling its cell"}, "ground_state": {"method": "r²SCAN", "program": "dft", "energy_above_hull_meV_per_atom": 33, "magnetic_order": "antiferromagnetic"}, "notes_on_the_results": {"notes": ["Spin–orbit coupling is added to the collinear state by second variation. In r²SCAN the spin moments within atomic spheres are Pt ±0.06, Co1 ±0.78, Co2 ±0.91 μB.", "The easiest direction is b. Spins along a cost 0.0214 meV per magnetic atom more, and along c, the hardest, 0.0470. The barrier between the first two is K = 0.105 MJ/m³, to within about 0.036 from the k-points and how they are summed. The order has less symmetry than the crystal, and this is for the domain whose spins are reversed by the shortest step along b and kept by that along a.", "In meV per magnetic atom, the energy along a less that along b is made of +0.0341 from spin–orbit coupling in second variation with smearing, −0.0052 from removing the smearing and −0.0076 from the dipolar fields between the atoms (without a sample's shape). Half the change in each element's spin–orbit energy is Pt +0.0532, Co −0.0249, Al +0.0000. That splits what two elements cause together equally between them, and would add up to the first part if second order were exact.", "Orbital moments are means over a site's atoms, projected on orthogonalised (Löwdin) atomic orbitals, in second variation, and positive where parallel to the atom's spin.", "The dipolar part is summed over the spin density of the run without spin–orbit coupling. It leaves out each atom's field on itself, taking an atom to be all the points that lie nearest to it. With touching spheres as the atoms, it would be −0.0068 meV per magnetic atom, in place of −0.0076.", "In its projected form, r²SCAN sees the spin density only along the direction that is being tested, so a tilt of the spins away from that direction has no exchange field.", "The finest k-mesh has 5,400 points. The directions' energies are summed on it by tetrahedra, which have no smearing but converge more slowly with the k-mesh. The density, the spin and orbital moments and the elements' shares have a Gaussian smearing of 0.1 eV. The PAW data and the cutoff, of 627 eV, are the defaults of the DFT code.", "The remaining notes are on the crystal's structure and ground state.", "In its magnetic order, a distortion strains the crystal by up to 2.1%, which is averaged out in the structure that is given."]}, "run_times": {"this_property": ["r²SCAN single point (16 atoms, 200 k-points, spin-polarised): 18 s on 8 vCPUs (Intel Xeon).", "NumPy and SciPy, dipolar sum over the spin density: 5 s on 8 vCPUs (Intel Xeon).", "r²SCAN single point with force-theorem magnetic anisotropy, continued from the converged state, 2 runs (16 atoms, 200 k-points, spin-polarised): 4.7 min (1,600-point k-mesh for the non-self-consistent bands) and 12 min (5,400-point k-mesh for the non-self-consistent bands) on 8 vCPUs (Intel Xeon).", "Together these used 2.2 vCPU-hours."]}}